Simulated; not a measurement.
{"material": "amorphous SiO₂/largely crystalline HfO₂ with an oxide layer of 50% La and 50% Pr", "family": "dipole layers between amorphous silica and largely crystalline hafnia", "design": {"dopant": "Pr", "codopant": "La", "share": 50}, "added_cations_1e14_per_cm2": {"La": 3.63, "Pr": 3.63}, "method": "Learned potentials made this structure. NEP89 quenched the two films, and PET-MAD relaxed them, and then, with every mass set to 25 u, melted the middle of the stack at 5000 K, held it at 3200 K for 4.5 ps, cooled it to 1400 K in 9 ps and then to 100 K, and relaxed it. r²SCAN in our DFT code at 500 eV (PAW, Γ point, dipole correction) then relaxed it for up to 12 steps, towards 0.12 eV/Å. Atoms tagged 0 stayed where the potentials put them, and those tagged 2 moved as one body. The undoped stacks' and crystalline oxides' values were calculated beforehand in our DFT code, with the same PAW files. A threshold shift is the vacuum step of a blank, which is the same stack with a layer of HfO₂, less this stack's. The learned potential is poor for open 4f shells, so it melted La in place of Pr, and only the DFT relaxation tells the two apart. There Pr is trivalent, with its 4f electrons held in the core, so their levels are left out of the gap.", "check_against_measurements": "This method missed its check: for six elements, differences between mean shifts were 0.32 V off, where 0.25 was allowed and predicting no change gives 0.44. That supports a large change's direction, and not its size. The other quantities are unchecked. No measured shift was compared for Pr.", "limits": "There is no silicon channel, gate metal or fixed charge, and the layer was put at the interface by hand. The potentials have no explicit long-range electrostatics. PET-MAD's energies favour large dipoles more than r²SCAN's do, so it probably exaggerates differences between layers. The slab's free faces can set its gap. The melt's height is fixed by an assumed volume for each oxide, which the added thickness mostly repeats.", "note": "This is one small glass. Its step scatters from glass to glass by 0.6 to 1.2 V, depending on the layer, so only the mean of many is a prediction. A state's shares are as our DFT code divides it among the atoms, and another division would give other shares.", "caution": "Some of these results are doubtful; see the notes after them.", "zero_of_the_shifts": "The blank only adds HfO₂ to HfO₂, which should shift nothing, yet its vacuum step lies 0.26 ± 0.05 V from that of the stack with no layer, for an unknown cause. So the zero of these shifts is unsure by about that much, and those from the blank were mostly more negative than the measured ones.", "threshold_shift_of_all_cells_V": {"mean": -0.665, "standard_error": 0.074, "cells": 126, "mean_from_the_stack_with_no_layer": -0.4}, "r2SCAN": {"vacuum_step_hafnia_less_silica_eV": 0.416, "slab_gap_eV": 3.602, "highest_filled_state_shares": {"O": 0.95, "Si": 0.0, "Hf": 0.04, "La": 0.0, "Pr": 0.0}, "lowest_empty_state_shares": {"O": 0.36, "Si": 0.09, "Hf": 0.11, "La": 0.43, "Pr": 0.01}, "threshold_shift_V": -1.768, "largest_force_left_eV_per_angstrom": 0.103, "dopants": {"La": {"effective_coordination_number": 5.3, "oxygen_bond_angstrom": 2.447, "share_of_its_oxygens_on_Si": 0.55, "share_of_its_oxygens_on_Hf": 0.55}, "Pr": {"effective_coordination_number": 5.77, "oxygen_bond_angstrom": 2.409, "share_of_its_oxygens_on_Si": 0.1, "share_of_its_oxygens_on_Hf": 0.9}}, "Si_O_Si_bridges": 42, "oxygens_on_one_Si": 12, "O_O_bonds": 0}, "structure_from_the_learned_potentials": {"cell_angstrom": [10.5, 10.5, 28.0], "elements": "O O O O Si O O Si O Si O Si O O O O O Si Si O O Si Si Si O Si O O O Si O O O Si Si O O O Si O Si O O Si O Si O O Si O O O O O Si O O O O O O Si O Si Si O O O Si O O Si O O Hf O O O O O Hf O Hf Hf O O O Hf Hf O Hf Hf O O Hf Hf O O O O O O O O O Hf O O Hf Hf O O O O O O O Hf O O O Hf Hf Hf O Hf Hf O O O Hf O O O Hf O O O Hf O Hf O Hf O O La O O O O O Pr O La La O Pr La Pr O O Pr O O", "tags": "11101010110011101010101001111111010100000111000000000001100111001111000111221212221211212222211111112212122121221211212111211122221221122111212211111111111111111111", "positions_angstrom": [[1.099, 3.411, 12.033], [7.694, 8.496, 9.294], [9.693, 1.412, 11.822], [5.884, 2.443, 5.33], [0.625, 2.022, 11.3], [0.564, 1.267, 5.245], [7.804, 10.266, 11.2], [8.22, 1.629, 8.13], [8.516, 6.119, 9.432], [4.406, 5.057, 10.081], [4.979, 0.571, 7.095], [3.121, 4.092, 7.513], [7.26, 7.716, 11.845], [1.568, 9.698, 9.604], [1.631, 0.797, 11.71], [8.508, 2.124, 5.09], [1.492, 7.957, 11.949], [9.2, 8.319, 5.707], [1.692, 8.257, 8.843], [8.0, 7.351, 5.101], [5.671, 1.086, 9.624], [5.835, 0.018, 8.348], [8.04, 8.688, 10.85], [1.862, 1.843, 8.607], [3.276, 1.653, 5.461], [4.593, 7.635, 8.874], [8.487, 1.962, 9.655], [3.308, 4.853, 8.924], [2.99, 6.274, 13.832], [10.499, 4.574, 12.586], [6.972, 2.2, 11.632], [0.668, 7.209, 9.502], [7.012, 6.582, 7.378], [0.286, 7.339, 11.075], [3.934, 6.487, 6.0], [3.128, 7.776, 9.556], [9.583, 1.3, 7.327], [5.411, 6.386, 5.306], [4.66, 1.943, 6.28], [0.157, 7.94, 5.058], [6.974, 6.236, 5.777], [4.424, 1.88, 11.965], [3.048, 1.344, 9.618], [8.22, 1.321, 11.113], [1.915, 0.639, 7.516], [9.534, 1.0, 5.723], [1.792, 3.168, 7.645], [2.84, 7.321, 5.141], [8.152, 7.243, 8.338], [7.395, 0.229, 7.942], [2.162, 9.77, 5.255], [4.149, 7.168, 7.441], [7.429, 4.682, 5.459], [3.195, 5.057, 6.225], [1.643, 8.293, 5.638], [5.834, 4.527, 13.102], [5.312, 6.416, 9.721], [9.048, 9.944, 5.456], [7.467, 2.858, 7.372], [0.383, 4.914, 14.111], [5.384, 3.763, 10.281], [6.752, 4.73, 14.474], [4.41, 3.12, 7.369], [1.981, 0.748, 5.87], [5.523, 2.174, 10.836], [0.659, 2.135, 9.684], [5.299, 9.07, 8.792], [10.409, 5.86, 11.592], [7.337, 3.072, 5.764], [9.196, 7.953, 7.31], [1.437, 8.235, 7.235], [2.576, 0.063, 10.562], [8.478, 10.258, 14.484], [0.364, 8.508, 19.142], [1.629, 0.625, 22.514], [10.377, 7.024, 22.938], [9.945, 6.145, 18.841], [1.633, 9.872, 20.93], [2.141, 9.821, 16.816], [5.13, 9.879, 20.926], [8.628, 0.626, 22.512], [5.13, 7.352, 21.127], [8.881, 1.406, 18.918], [5.129, 0.629, 22.511], [5.175, 8.503, 16.772], [7.036, 5.592, 18.29], [5.129, 2.102, 21.121], [4.991, 9.354, 18.539], [6.88, 8.466, 21.41], [6.88, 4.584, 22.883], [5.129, 5.878, 22.515], [10.381, 3.212, 21.412], [3.381, 4.583, 22.887], [5.093, 3.362, 17.309], [2.175, 0.906, 15.562], [4.208, 0.101, 13.262], [3.201, 8.445, 19.206], [0.957, 7.146, 16.563], [2.571, 9.815, 14.169], [9.341, 4.942, 16.506], [10.38, 4.582, 22.883], [8.63, 7.347, 21.117], [0.417, 0.979, 18.81], [6.883, 7.026, 22.937], [8.415, 7.605, 16.132], [6.88, 3.216, 21.409], [1.63, 7.344, 21.124], [0.558, 1.233, 14.539], [3.378, 8.464, 21.414], [8.78, 4.614, 18.419], [6.88, 9.834, 22.885], [10.378, 9.831, 22.881], [7.012, 2.63, 19.339], [1.63, 2.095, 21.122], [6.621, 8.549, 19.321], [3.382, 3.186, 19.342], [3.377, 7.024, 22.942], [5.058, 2.104, 18.832], [8.631, 2.098, 21.122], [1.577, 2.425, 16.687], [1.403, 4.713, 17.967], [1.435, 6.574, 18.439], [3.379, 3.215, 21.412], [3.38, 7.366, 12.283], [3.523, 6.264, 17.591], [1.77, 9.989, 18.809], [1.629, 5.875, 22.516], [5.129, 4.63, 20.928], [3.379, 1.775, 22.938], [3.381, 9.833, 22.887], [1.542, 2.908, 18.6], [6.878, 1.776, 22.936], [8.627, 9.875, 20.927], [10.128, 3.25, 19.356], [5.26, 5.298, 17.44], [8.63, 4.624, 20.926], [10.379, 1.773, 22.941], [9.809, 7.748, 13.825], [9.895, 6.548, 15.364], [8.726, 2.587, 17.338], [8.629, 5.878, 22.509], [5.765, 0.571, 17.772], [10.38, 8.461, 21.409], [1.632, 4.624, 20.931], [7.879, 5.819, 14.04], [3.667, 3.976, 13.521], [7.329, 3.304, 14.968], [9.085, 3.87, 12.438], [9.648, 8.505, 11.141], [5.814, 10.473, 14.286], [5.64, 5.456, 15.487], [7.07, 1.052, 15.895], [4.662, 8.356, 13.361], [10.468, 9.801, 13.389], [7.603, 5.324, 11.438], [8.419, 10.45, 17.744], [3.262, 7.847, 15.712], [7.138, 8.331, 14.3], [8.607, 8.163, 18.307], [3.623, 1.766, 14.474], [3.521, 0.591, 18.898], [9.79, 3.043, 15.312], [3.685, 9.736, 11.356], [3.677, 5.453, 11.454]]}, "structure_after_r2SCAN": {"cell_angstrom": [10.5, 10.5, 28.0], "elements": "O O O O Si O O Si O Si O Si O O O O O Si Si O O Si Si Si O Si O O O Si O O O Si Si O O O Si O Si O O Si O Si O O Si O O O O O Si O O O O O O Si O Si Si O O O Si O O Si O O Hf O O O O O Hf O Hf Hf O O O Hf Hf O Hf Hf O O Hf Hf O O O O O O O O O Hf O O Hf Hf O O O O O O O Hf O O O Hf Hf Hf O Hf Hf O O O Hf O O O Hf O O O Hf O Hf O Hf O O La O O O O O Pr O La La O Pr La Pr O O Pr O O", "tags": "11101010110011101010101001111111010100000111000000000001100111001111000111221212221211212222211111112212122121221211212111211122221221122111212211111111111111111111", "positions_angstrom": [[1.03, 3.44, 12.05], [7.67, 8.499, 9.28], [9.654, 1.443, 11.81], [5.884, 2.443, 5.33], [0.595, 2.046, 11.305], [0.564, 1.267, 5.245], [7.77, 10.289, 11.184], [8.22, 1.629, 8.13], [8.499, 6.129, 9.439], [4.357, 5.071, 10.104], [4.979, 0.571, 7.095], [3.121, 4.092, 7.513], [7.142, 7.765, 11.838], [1.532, 9.718, 9.606], [1.598, 0.823, 11.72], [8.508, 2.124, 5.09], [1.424, 7.991, 11.958], [9.2, 8.319, 5.707], [1.654, 8.271, 8.859], [8.0, 7.351, 5.101], [5.656, 1.09, 9.621], [5.835, 0.018, 8.348], [7.971, 8.702, 10.849], [1.862, 1.843, 8.607], [3.276, 1.653, 5.461], [4.566, 7.642, 8.882], [8.479, 1.971, 9.647], [3.283, 4.857, 8.924], [2.849, 6.303, 13.855], [10.432, 4.586, 12.635], [6.939, 2.228, 11.61], [0.621, 7.235, 9.52], [7.012, 6.582, 7.378], [0.224, 7.349, 11.097], [3.934, 6.487, 6.0], [3.094, 7.783, 9.544], [9.583, 1.3, 7.327], [5.411, 6.386, 5.306], [4.66, 1.943, 6.28], [0.157, 7.94, 5.058], [6.974, 6.236, 5.777], [4.388, 1.862, 11.978], [3.038, 1.337, 9.621], [8.185, 1.343, 11.106], [1.915, 0.639, 7.516], [9.534, 1.0, 5.723], [1.792, 3.168, 7.645], [2.84, 7.321, 5.141], [8.152, 7.243, 8.338], [7.395, 0.229, 7.942], [2.162, 9.77, 5.255], [4.149, 7.168, 7.441], [7.429, 4.682, 5.459], [3.195, 5.057, 6.225], [1.643, 8.293, 5.638], [5.779, 4.532, 13.058], [5.277, 6.416, 9.719], [9.048, 9.944, 5.456], [7.467, 2.858, 7.372], [0.269, 4.913, 14.17], [5.313, 3.759, 10.282], [6.621, 4.722, 14.474], [4.41, 3.12, 7.369], [1.981, 0.748, 5.87], [5.475, 2.176, 10.846], [0.66, 2.149, 9.684], [5.271, 9.076, 8.775], [10.36, 5.868, 11.627], [7.337, 3.072, 5.764], [9.196, 7.953, 7.31], [1.437, 8.235, 7.235], [2.54, 0.074, 10.58], [8.335, 10.319, 14.534], [0.066, 8.561, 19.177], [1.342, 0.679, 22.555], [10.089, 7.078, 22.979], [9.692, 6.198, 18.848], [1.345, 9.926, 20.971], [1.896, 9.878, 16.841], [4.842, 9.933, 20.967], [8.341, 0.68, 22.553], [4.842, 7.406, 21.168], [8.609, 1.445, 18.976], [4.842, 0.683, 22.552], [4.928, 8.48, 16.818], [6.815, 5.662, 18.261], [4.842, 2.156, 21.162], [4.705, 9.374, 18.562], [6.593, 8.52, 21.451], [6.592, 4.637, 22.924], [4.841, 5.932, 22.556], [10.093, 3.265, 21.453], [3.093, 4.636, 22.928], [4.85, 3.42, 17.377], [1.991, 0.974, 15.6], [4.066, 0.142, 13.322], [2.897, 8.447, 19.222], [0.769, 7.184, 16.589], [2.404, 9.868, 14.222], [9.145, 4.971, 16.519], [10.092, 4.635, 22.924], [8.342, 7.401, 21.158], [0.139, 1.023, 18.841], [6.595, 7.08, 22.978], [8.247, 7.669, 16.172], [6.593, 3.27, 21.45], [1.342, 7.398, 21.165], [0.424, 1.309, 14.521], [3.091, 8.518, 21.455], [8.553, 4.659, 18.416], [6.592, 9.887, 22.926], [10.09, 9.885, 22.922], [6.736, 2.622, 19.365], [1.342, 2.148, 21.163], [6.325, 8.598, 19.362], [3.105, 3.209, 19.382], [3.09, 7.078, 22.983], [4.775, 2.131, 18.878], [8.343, 2.151, 21.164], [1.331, 2.46, 16.736], [1.152, 4.767, 18.058], [1.204, 6.638, 18.493], [3.091, 3.269, 21.453], [3.295, 7.392, 12.329], [3.285, 6.279, 17.564], [1.485, 10.034, 18.845], [1.341, 5.929, 22.556], [4.841, 4.684, 20.969], [3.091, 1.828, 22.979], [3.093, 9.887, 22.928], [1.268, 2.956, 18.652], [6.591, 1.83, 22.977], [8.339, 9.929, 20.968], [9.84, 3.298, 19.391], [5.033, 5.35, 17.421], [8.343, 4.678, 20.967], [10.092, 1.826, 22.982], [9.704, 7.768, 13.854], [9.704, 6.583, 15.417], [8.499, 2.583, 17.345], [8.342, 5.931, 22.55], [5.416, 0.605, 17.752], [10.093, 8.515, 21.45], [1.344, 4.677, 20.972], [7.74, 5.843, 14.108], [3.607, 4.036, 13.607], [7.182, 3.29, 14.97], [9.007, 3.894, 12.494], [9.566, 8.489, 11.159], [5.654, 10.532, 14.356], [5.421, 5.348, 15.446], [6.89, 1.098, 16.021], [4.512, 8.394, 13.462], [10.301, 9.853, 13.436], [7.55, 5.366, 11.49], [8.109, 10.475, 17.827], [2.993, 7.908, 15.74], [6.976, 8.412, 14.343], [8.319, 8.167, 18.386], [3.452, 1.826, 14.501], [3.228, 0.61, 18.964], [9.594, 3.07, 15.314], [3.625, 9.735, 11.389], [3.636, 5.5, 11.471]]}, "notes_on_the_results": {"known_limit": "Where our DFT code holds a lanthanide's 4f shell in the core, it uses pslibrary's PAW files with an added f projector. That projector was set by agreement with VASP, so a repeat in VASP isn't wholly independent. "}, "run_times": ["melt and quench of 2 cells with the learned potential PET-MAD, 64 runs (164 atoms): 2,612 to 6,873 s each on 4 vCPUs (AMD EPYC, Intel Xeon).", "r²SCAN relaxation in our DFT code, 126 runs (164 atoms): 172 to 1,145 s each on 16 vCPUs (AMD EPYC, Intel Xeon).", "HSE06 single point in our DFT code, 4 runs (164 atoms): 485 to 807 s each on 16 vCPUs (AMD EPYC, Intel Xeon)."]}